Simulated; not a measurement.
{"formula": "Ca2Zr7O16", "space_group": "R-3", "property": "electric field gradients and quadrupole couplings", "method": {"name": "r²SCAN", "program": "dft", "known_error": "In our tests on 74 crystals, 83 quadrupole couplings of various elements lay typically 10% from the measured ones, and within 25% four times in five, though small ones can be far off."}, "notes": ["The gradients are for atoms at rest. Vzz is the tensor's principal value of largest size. A coupling is the size of eQVzz/h, for the isotope's tabulated quadrupole moment Q (Stone, IAEA, INDC(NDS)-0833, 2021). A site's number counts its element's sites in the structure's order.", "The remaining notes are on the crystal's structure and ground state.", "The gap in r²SCAN is typically 20 to 30% too narrow, by our tests."], "caution": "Some of these results are doubtful; see the notes after them.", "structure": {"cell": {"a": 6.368, "c": 26.512}, "sites": [["Ca", "6c", 0, 0, 0.3332], ["Zr", "3a", 0, 0, 0], ["Zr", "18f", 0.001, 0.3734, 0.8862], ["O", "6c", 0, 0, 0.2387], ["O", "6c", 0, 0, 0.425], ["O", "18f", 0.0084, 0.2901, 0.9599], ["O", "18f", 0.0141, 0.2906, 0.1361]], "relaxed_in": "r²SCAN", "starting_structure": "a guess, made by putting other elements into another crystal's structure, and relaxing or resizing it with learned potentials"}, "values": {"sites": {"Ca": {"Vzz_1e21_V_per_m2": -1.17, "asymmetry": 0.0, "isotope": "43Ca", "quadrupole_coupling_size_MHz": 1.16, "highest_NQR_line_MHz": 0.248}, "Zr1": {"Vzz_1e21_V_per_m2": 10.7, "asymmetry": 0.0, "isotope": "91Zr", "quadrupole_coupling_size_MHz": 45.5, "highest_NQR_line_MHz": 13.7}, "Zr2": {"Vzz_1e21_V_per_m2": 10.1, "asymmetry": 0.5, "isotope": "91Zr", "quadrupole_coupling_size_MHz": 43.0, "highest_NQR_line_MHz": 12.4}, "O1": {"Vzz_1e21_V_per_m2": 0.57, "asymmetry": 0.0, "Vzz_axis": "along c", "isotope": "17O", "quadrupole_coupling_size_MHz": 0.353, "highest_NQR_line_MHz": 0.106}, "O2": {"Vzz_1e21_V_per_m2": 0.75, "asymmetry": 0.0, "Vzz_axis": "along c", "isotope": "17O", "quadrupole_coupling_size_MHz": 0.464, "highest_NQR_line_MHz": 0.139}, "O3": {"Vzz_1e21_V_per_m2": 2.25, "asymmetry": 0.43, "Vzz_axis": "at 72° to its shortest bond (to Zr)", "isotope": "17O", "quadrupole_coupling_size_MHz": 1.39, "highest_NQR_line_MHz": 0.404}, "O4": {"Vzz_1e21_V_per_m2": -2.06, "asymmetry": 0.84, "Vzz_axis": "at 37° to its shortest bond (to Zr)", "isotope": "17O", "quadrupole_coupling_size_MHz": 1.27, "highest_NQR_line_MHz": 0.346}}}, "ground_state": {"method": "r²SCAN", "program": "dft", "energy_above_hull_meV_per_atom": 0, "magnetic_order": "none"}, "notes_on_the_results": {"notes": ["By Löwdin's projections, O2's p orbital along the axis of Vzz holds 1.68 electrons, and the two across it 1.65 each on average; O3's p orbital along the axis of Vzz holds 1.66 electrons, and the two across it 1.68 each on average; O4's p orbital along the axis of Vzz holds 1.69 electrons, and the two across it 1.67 each on average. These counts move charge from anions to cations, so they compare only between sites with like neighbours, and to about 0.03 electron. So small an imbalance says little about the gradient.", "Where the asymmetry is near 1, Vzz's sign and axis say little."]}, "run_times": {"this_property": ["r²SCAN single point with electric field gradients (25 atoms, 196 k-points): 9 s on 16 vCPUs (Intel Xeon).", "r²SCAN single point (25 atoms, 196 k-points): 11 s on 16 vCPUs (AMD EPYC).", "Together these used 5.3 vCPU-minutes."]}}